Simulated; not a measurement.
{"formula": "Fe7Co", "space_group": "C2/m", "property": "surface energy and work function", "of": {"face": "(0 0 1)", "terminations": ["Fe, with Fe at 0.69 Å, Fe at 1.36 Å, Fe at 2.02 Å and Co at 2.69 Å beneath it as cut", "Fe, with Fe at 0.67 Å, Fe at 1.33 Å and Co at 2.00 Å beneath it as cut"]}, "method": {"name": "r²SCAN on a slab", "program": "dft", "known_error": "In our r²SCAN tests on four faces of Fe and Ni, work functions were 0.25 to 1.0 eV too low, and Fe's mean surface energy matched measurement; other magnets' are untested."}, "notes": ["The slab was started in the crystal's magnetic order, and no other was tried at the face.", "The surface stress is rough: in our test on one face of a metal, it went from 0.8 to 1.9 N/m with the mesh and the thickness.", "The moments are sizes, for each element's outermost atoms, however deep those lie. Each is within a sphere whose radius is about 0.4 of its atom's shortest bond, so a change in that bond at the face changes the value by that alone.", "The cut breaks 75.4 Fe–Fe (2.45 to 2.90 Å) and 5.8 Fe–Co (2.86 Å) bonds per nm², for the two new faces together.", "The slab's two sides differ, so its energy and stress are their means, and any pair of numbers is in the order of the terminations.", "The slab is bare and stoichiometric. A learned potential (PET-OMat) chose its cut and starting positions, from which r²SCAN relaxed it, with its middle held. A reconstruction may have been missed, and no other thickness was tried.", "The remaining notes are on the crystal's structure and ground state.", "r²SCAN puts the magnetic metals Cr, Fe and Co too low in energy beside many of their compounds, so one that has been made can seem unstable, most of all where that element is among its competing phases.", "r²SCAN can give a metal moments that are too large, or that the real one lacks, and can choose the wrong order."], "values": {"mean_surface_energy_J_per_m2": 2.63, "work_function_eV": [3.8, 3.94], "mean_tensile_surface_stress_averaged_over_directions_N_per_m": 3.1, "outer_atoms_move_out_from_slab_middle_A": [{"Fe": -0.02}, {"Fe": -0.05}], "moment_within_spheres_of_topmost_atoms_μB": [{"Fe": 3.08, "Co": 1.96}, {"Fe": 3.09, "Co": 1.93}], "their_moment_within_spheres_in_the_crystal_μB": [{"Fe": 2.71, "Co": 1.93}, {"Fe": 2.82, "Co": 1.93}]}, "structure": {"cell": {"a": 8.582, "b": 4.017, "c": 5.716, "beta": 109.66}, "sites": [["Fe", "2a", 0, 0, 0], ["Fe", "4i", 0.2452, 0, 0.3746], ["Fe", "4i", 0.2484, 0, 0.8719], ["Fe", "4i", 0.5008, 0, 0.7469], ["Co", "2c", 0, 0, 0.5]], "relaxed_in": "r²SCAN", "starting_structure": "a calculated one from the Alexandria database", "slab": {"atoms": 16, "thickness_A": 10.8, "surface_cell": {"a": 4.02, "b": 4.74, "gamma": 115.1}}}, "ground_state": {"method": "r²SCAN", "program": "dft", "energy_above_hull_meV_per_atom": 5, "magnetic_order": "ferromagnetic"}, "notes_on_the_results": {"notes": ["Another cut of this face gives 2.67 J/m², as the mean of its two sides.", "Another cut of this face gives 2.65 J/m²."]}, "run_times": {"this_property": ["The learned potential PET-OMat, first guess at the structure, which DFT may not use (8 atoms): 11 s on 4 vCPUs (AMD EPYC).", "The learned potential PET-OMat, screening and relaxations of candidate slabs, 3 runs (at most 96 atoms): from 40 s (1 face) to 3.7 min (17 faces) on 16 vCPUs (AMD EPYC), summing to 5.2 min.", "r²SCAN relaxation in a fixed cell, 5 runs (spin-polarised, cell with vacuum): from 46 s (16 atoms, 81 k-points, 5 steps) to 2.9 min (48 atoms, 35 k-points, 4 steps) on 16 vCPUs (AMD EPYC), summing to 9.7 min.", "r²SCAN single point, 9 runs (spin-polarised): from 43 s (8 atoms, 2,548 k-points) to 4.5 min (48 atoms, 72 k-points, cell with vacuum) on 16 vCPUs (AMD EPYC), summing to 17 min.", "Together these used 8.5 vCPU-hours.", "These runs were for 5 cuts of its faces together."]}}